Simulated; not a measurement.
{"formula": "CdAlAsSe", "space_group": "R3m", "property": "point defect", "of": {"defect": "F on Se's site"}, "method": {"name": "HSE06 supercell at one k-point, with the atoms held where r²SCAN+rVV10 left them after a search in PBEsol, and corrected for its size", "program": "VASP 6.6.1, with our DFT code for the band gap and the permittivities, and pydefect 0.10.1 for the correction", "known_error": "Twenty donors' levels were 0.13 eV from measured ones on average, but the eight deeper than 0.1 eV were 0.3 off and the worst 1.2."}, "notes": ["Charges from +1 to −3 were calculated, in a supercell of 48 atoms whose images lie 11.0 Å apart. There, at one mean-value k-point, away from Γ, VASP relaxed 17 defect structures with PBEsol, and then, with r²SCAN+rVV10, the best at each charge that the defect held. A relaxation stops, often at its first step in the second functional, once it is predicted to gain under 4 meV more in the first or 8 meV in the second, and that gain is counted. One that runs out of steps may have up to 50 meV left. The size correction (after Kumagai and Oba) uses a static permittivity of 10.0 to 10.5 by axis.", "Only the nearest neighbours are listed, so longer bonds may be left out.", "The remaining notes are on the crystal's structure and ground state.", "The gap in r²SCAN+rVV10 is typically 20 to 30% too narrow, by our tests."], "structure": {"cell": {"a": 4.104, "c": 20.663}, "sites": [["Cd", "3a", 0, 0, 0], ["Al", "3a", 0, 0, 0.4935], ["As", "3a", 0, 0, 0.1254], ["Se", "3a", 0, 0, 0.6105]], "relaxed_in": "r²SCAN+rVV10", "starting_structure": "a calculated one, made by putting other elements into a structure from the Materials Project or the Crystallography Open Database and relaxing it with the learned potential PET-OMat"}, "values": {"host_band_gap_eV": 2.01, "stable_charges": [1, -1], "transition_levels": [{"charges": "+1/-1", "above_valence_band_eV": 1.37, "below_conduction_band_eV": 0.64}]}, "ground_state": {"method": "r²SCAN+rVV10", "program": "our DFT code", "energy_above_hull_meV_per_atom": 11, "magnetic_order": "none"}, "notes_on_the_results": {"notes": ["VASP then ran HSE06 on three of the defect's structures and on the perfect cell, with the atoms held. Those are the states that were stable in r²SCAN or might become so, and the hybrid hasn't tested any other charge. The valence-band top is the perfect cell's highest level, moved by r²SCAN's step from its k-point to the true top, and the gap of 2.0 eV is HSE06's by our DFT code.", "As the Fermi level rises through the gap, the defect's charge goes from +1 to −1. (+1/−1) lies 1.37 eV above the valence-band top and 0.64 eV below the conduction-band bottom. It takes more than one electron at once (negative U), and there the charge 0 lies 0.22 eV higher.", "Counting from the valence-band top, the study from r²SCAN+rVV10's energies, in the same gap, has (+1/−1) at 1.18 eV.", "At a charge of +1, it has 1 Al at 1.73 Å, where Se had 1 Al at 2.42 Å and 3 Cd at 2.64 Å (of which 3 Cd are now 3.00 to 3.09 Å away), and lies 0.5 Å off the site. At a charge of −1, it has 1 Al at 1.71 Å and 3 Cd at 2.72 to 2.78 Å, where Se had 1 Al at 2.42 Å and 3 Cd at 2.64 Å, and lies 1.0 Å off the site."]}, "run_times": {"this_property": ["Our DFT code, r²SCAN single point, 2 runs (4 atoms): 6 s (108 k-points) and 7 s (400 k-points) on 4 vCPUs (Intel Xeon 6975P-C).", "Our DFT code, r²SCAN single point with band energies, 3 runs (4 atoms): from 4 s (108 k-points, bands at 3 k-points) to 10 s (108 k-points, bands at 68 k-points) on 4 vCPUs, summing to 21 s.", "Our DFT code, HSE06 single point (4 atoms, 108 k-points): 13 s on 16 vCPUs (AMD EPYC).", "Our DFT code, r²SCAN DFPT Γ-point phonons, permittivity and Born charges with their ground state (4 atoms, 196 k-points, 9×9×9 k-mesh for the density and further k-points of its own for the field's response): 78 s on 4 vCPUs (AMD EPYC).", "pydefect, finite-size charge corrections, 23 runs: 2 to 3 s each on 4 vCPUs, summing to 52 s.", "Its runs, timed or not, include those on the perfect crystal, and the semilocal search for the defect's structures."]}}